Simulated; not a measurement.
{"formula": "In2BrCl", "space_group": "Amm2", "property": "effective masses", "method": {"name": "r²SCAN+rVV10 without spin–orbit coupling or phonons, as the bare bands' conductivity masses, averaged over each edge's carriers at 300 K", "program": "The DFT code and BoltzTraP2 26.3.1", "known_error": "In our tests against HSE06 with spin–orbit coupling, r²SCAN's mean masses were 8% off for the electrons of 12 semiconductors and 13% off for the holes of nine, which were mostly too light."}, "notes": ["The layers lie in the ab plane.", "A carrier's mass is the harmonic mean over directions.", "The distance to the next band is the least at one k-point, among the states within 0.1 eV of the edge.", "Spin–orbit coupling on its heavy atoms can change the masses markedly.", "Coordinates of k are in the reciprocal axes of the conventional cell."], "caution": "The crystal's structure or ground state is in some doubt; see the notes after the results.", "structure": {"cell": {"a": 4.474, "b": 4.395, "c": 12.1}, "sites": [["In", "2a", 0, 0, 0], ["In", "2b", 0.5, 0, 0.212], ["Br", "2a", 0, 0, 0.7558], ["Cl", "2b", 0.5, 0, 0.4452]], "relaxed_in": "r²SCAN+rVV10", "starting_structure": "a calculated one from the Open Quantum Materials Database"}, "values": {"electron_mass_mₑ": 0.26, "electron_masses_by_direction_mₑ": {"along a": 0.16, "along b": 0.33, "along c": 0.39}, "electron_mass_within_layers_mₑ": 0.22, "electron_density_of_states_mass_mₑ": 0.43, "effective_density_of_conduction_states_at_300_K_per_cm3": 7e+18, "conduction_bottom_at": "near k = (0.33, 0, 1)", "distance_to_the_next_conduction_band_eV": 1.33, "hole_mass_mₑ": 0.33, "hole_masses_by_direction_mₑ": {"along a": 0.18, "along b": 0.35, "along c": 1.6}, "hole_mass_within_layers_mₑ": 0.24, "hole_density_of_states_mass_mₑ": 0.68, "effective_density_of_valence_states_at_300_K_per_cm3": 1.4e+19, "valence_top_at": "near k = (0, 0.53, 0)", "distance_to_the_next_valence_band_eV": 1.73}, "ground_state": {"method": "r²SCAN+rVV10", "program": "dft", "energy_above_hull_meV_per_atom": 11, "magnetic_order": "none"}, "notes_on_the_results": {"notes": ["The remaining notes are on the crystal's structure and ground state.", "At its size, the gap in r²SCAN+rVV10 is typically 20 to 40% too narrow, by our tests, and can be under half the real one."]}, "run_times": {"this_property": ["r²SCAN+rVV10 single point with band energies, 7 runs (4 atoms, 72 k-points): from 4 s (bands at 23 k-points) to 23 s (bands at 236 k-points) on 4 vCPUs, summing to 92 s.", "BoltzTraP2, band interpolation and Boltzmann transport (4 atoms, 2 bands, 572 irreducible k-points): 33 s on 4 vCPUs (Intel Xeon).", "Together these used 8.3 vCPU-minutes."]}}